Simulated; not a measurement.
{"formula": "CaBiO3", "space_group": "P2_1/c", "property": "orbital make-up of the electronic states", "method": {"name": "r²SCAN, with Löwdin's projections of the states", "program": "our DFT code", "known_error": "In our tests on 61 crystals, our DFT code and VASP agreed within 0.05 eV on a centre and 1 point on a share nine times in ten, but another choice of orbitals often changes a share by 10 to 60% of itself, and typically moves a centre by 0.1 eV, or by 0.3 for an early metal's d and 0.7 for a metal's p."}, "notes": ["Our DFT code projects the states on free atoms' orbitals, made orthogonal by Löwdin's method, and our own script averages over energy, so counts and shares are approximate.", "A shell's centre is the mean energy of the middle 80% of its filled states, over all its element's atoms, and its marks are the means around their 10% and 90% points. Its count includes its share of the bonds, so a formally empty shell has one too.", "What a shell has below the lowest energy that is counted, as in the 2s bands of N, O and F, is left out, so its count can be short.", "Energies are from the valence-band top, and states are counted down to −12 eV, or −17 for Bi 6s. A shell may have gaps between its marks, so its centre is a mean and needn't be a level. Weight in a distant band can pull a mark far out, and the centre too.", "The shares of the highest filled and the lowest empty state are means over any states that are degenerate with them. Those within 0.3 eV can differ, since a flatter band nearby can outweigh that state.", "The rest of the states lies in shells that aren't named, such as most elements' outer s, or in no orbital, as between the atoms. Most metals' empty p shells aren't projected on, so their neighbours' counts and shares take in part of that weight.", "The empty d shell of Ca is projected on for the shares, and not for the counts.", "The d shell of Ca is wide enough to take in part of the neighbours' states, so its weight in the filled states can be too high.", "These states are calculated without spin–orbit coupling, which would split Bi 6p.", "The remaining notes are on the crystal's structure and ground state.", "With spin–orbit coupling a gap in r²SCAN is usually too narrow, so it needn't be nearer the real one than the gap without."], "values": {"filled_shells": {"Bi 6s": {"electrons_per_atom": 1.4, "centre_eV": -8.92, "lower_mark_eV": -10.7, "upper_mark_eV": -1.4}, "Bi 6p": {"electrons_per_atom": 1.2, "centre_eV": -4.52, "lower_mark_eV": -5.7, "upper_mark_eV": -3.0}, "O 2p": {"electrons_per_atom": 5.1, "centre_eV": -2.78, "lower_mark_eV": -5.4, "upper_mark_eV": -1.5}}, "shares_within_0.3_eV_of_the_valence_band_top_percent": {"O 2p": 73, "Bi 6s": 21, "Ca 3d": 2, "Bi 6p": 1, "the rest": 3}, "shares_within_0.3_eV_of_the_conduction_band_bottom_percent": {"O 2p": 48, "Bi 6s": 28, "Bi 6p": 13, "Ca 3d": 4, "the rest": 7}, "shares_of_the_highest_filled_state_percent": {"O 2p": 74, "Bi 6s": 21, "Ca 3d": 1, "Bi 6p": 1, "the rest": 3}, "shares_of_the_lowest_empty_state_percent": {"O 2p": 47, "Bi 6s": 27, "Bi 6p": 14, "Ca 3d": 4, "the rest": 8}}, "structure": {"cell": {"a": 5.744, "b": 6.014, "c": 10.081, "beta": 124.41}, "sites": [["Ca", "4e", 0.228, 0.0566, 0.7445], ["Bi", "2a", 0, 0, 0], ["Bi", "2d", 0.5, 0, 0.5], ["O", "4e", 0.1395, 0.1807, 0.4393], ["O", "4e", 0.2458, 0.7087, 0.4213], ["O", "4e", 0.3971, 0.0692, 0.265]], "relaxed_in": "r²SCAN", "starting_structure": "a calculated one from the Open Quantum Materials Database"}, "ground_state": {"method": "r²SCAN", "program": "our DFT code", "energy_above_hull_meV_per_atom": 20, "magnetic_order": "none"}, "notes_on_the_results": {"notes": ["The remaining notes are on the crystal's structure and ground state.", "The crystal's relaxation began in space group P2_1 with 20 atoms in the primitive cell, and ended within 0.03 Å of the higher symmetry of space group P2_1/c.", "The crystal lies 20 meV per atom above another structure of this formula, one from OQMD in space group R3.", "At its size, the gap in r²SCAN is typically 20 to 40% too narrow, by our tests, and can be under half the real one."]}, "run_times": {"this_property": ["Our DFT code, r²SCAN single point with density of states, 2 runs (20 atoms, 60 k-points, 630-point k-mesh for the density of states): 76 to 81 s each on 16 vCPUs (AMD EPYC).", "Of these, the runs added for the analysis of the shells (methods run: r²SCAN) used 22 vCPU-minutes.", "Of these, the runs added for the analysis of the band edges (methods run: r²SCAN) used 20 vCPU-minutes.", "A calculation may also rest on runs that weren't added for it."]}}